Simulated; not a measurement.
{"property": "core-level binding energies and their shifts (XPS)", "surface": "Ru(0001), with a quarter layer of O in hcp hollows (2×2)", "species": "What this step leaves on the surface.", "step": "Dissociative adsorption, on Ru(0001), with a quarter layer of O in hcp hollows (2×2): Ru(EtCp)₂ dissociates at a C–H bond of an ethyl's CH₃", "equation": "Ru(EtCp)₂ → C₁₄H₁₇Ru* + H*", "notation": "A star marks what is bound to the surface. EtCp is ethylcyclopentadienyl.", "molecules": ["Ru(EtCp)₂, bis(ethylcyclopentadienyl)ruthenium"], "structure_from": "r²SCAN+rVV10 in our DFT code relaxed it, after a search with a learned potential. In that functional the step's energy is -0.96 eV, where a negative one is downhill. That doesn't show that the step occurs, and the product may have lower forms.", "series": ["Core levels after a step on several surfaces: Ru(EtCp)₂ dissociates at a C–H bond of an ethyl's CH₃, changing the surface"], "slab": "The slab was cut from the bulk crystal, with 4 atomic layers. The lowest 2 are held at the bulk's places. Here its cell has 65 Ru, 4 O, 14 C and 18 H in all, on 1.01 nm², which makes 0.99 of the added species per nm².", "definition": "A binding energy is the energy that takes one electron out of that atom's core shell, with the other electrons relaxed and the nuclei held, as in the main line of an X-ray photoelectron spectrum (XPS). It counts from the Fermi level. For a shift from a gas, the clean face's work function is added. A shift is this line less the other, so that a positive one is a higher binding energy. Its initial-state part is the change in the depth of the shell's Kohn–Sham level without a hole, and its final-state part is the rest, which is negative where the hole is better screened. Satellites, multiplets and vibrations are left out.", "method": "Plane-wave PAW DFT in VASP 6.6.1, in r²SCAN, RPBE and PBEsol, all on that one structure, with a cutoff of 450 eV, real-space projectors, Gaussian smearing of 0.15 eV, a shifted 3×3 mesh, and the Coulomb kernel cut off across the vacuum. The PAW files are Ru, O, C and H. Each energy is the difference of two self-consistent total energies, with and without the hole (ΔSCF). The hole is spherical and has no spin, and the rest of the core is frozen. The runs have no spin. The electron goes to the Fermi level. Our own classical correction, for a charge and its mirror image with the calculated dipole, takes out the repulsion of the hole's periodic images. Charges are Bader's, from critic2, and count the hole's own. They're only a rough guide to a shift, since a hole makes its atom's basin swell, and the border between two atoms of one element moves easily. So a species' gain of Bader electrons overstates what the hole draws from the slab, most of all where its atom is bonded to the surface. A bond here is a distance within about 0.4 Å of the sum of two covalent radii.", "scale": "The calculation gives only differences, so each functional is made to match one measured line of each element, which no shift depends on: Ru 3d5/2 at 280 eV from the Fermi level in ruthenium (as given by the X-Ray Data Booklet); C 1s at 290.84 eV in CH4 gas (as given by Wang and Chong, 2025).", "known_errors": "Our lab check was on faces of metals, clean and with atoms or small molecules. r²SCAN missed 19 measured shifts of the substrate's own top atoms by 0.07 eV on average, or 20% of their mean size (RPBE by 0.06 eV and PBEsol by 0.06 eV), and by 0.1 at most, and had the right sign in 15 of the 15 of 0.2 eV or more. It missed 34 binding energies by 0.20 eV on average, or 0.05% (RPBE by 0.26 eV and PBEsol by 0.27 eV), and by 0.7 at most. In a change of those from one species or surface to another it missed by 0.29 eV, or 23% of the changes' mean size. That met our own marks. It had no case like this one, with such a species on this sort of substrate, so these values' errors may be larger. A transition metal's own line in a compound is less sure: r²SCAN missed 6 measured shifts of Ti, Cr, Fe and Co between gases by 0.45 eV on average, or 18% (HSE06 by 0.30 eV). On the molecules by which we chose the PAW files, r²SCAN's shifts differed on average from those of all-electron PySCF, whose whole core relaxes, by 0.34 eV for Ru (5%; 3 molecules; 0.07 eV in the final-state part alone) and 0.05 eV for C (1%; 10 molecules; 0.03 eV in the final-state part alone). In tests on Al, Cu or Ru, a line moved by 0.02 eV on average and 0.07 at most with the holes twice as far apart, at the same coverage (6 holes, in PBEsol); by 0.01 eV on average and 0.02 at most with a finer k-mesh (6 holes, in PBEsol); by 0.04 eV on average and 0.14 at most with a cutoff of 600 eV and exact projectors (6 holes, in r²SCAN). At the top of a tall species the holes' distance moved one by 0.11 eV. No thicker slab of a metal was tested. No shift of a surface species from a free molecule was checked against measurements, and such a one also has the error of the face's vacuum level. The lines are for this coverage, and include the field of the species in the other cells. In three PBEsol tests outside metals, a quarter of the coverage moved a line by 0.14 to 0.37 eV, or 14 to 27% of the species' change to the vacuum level. A line also depends on its structure: bonds 0.02 Å shorter moved one molecule's Hf 4f by 0.22 eV.", "not_calculated": "The lines of 1 further sort of atom in or beside the species.", "substrate": {"about": "Its own lines are of a hole in a supercell of 96 atoms of the bulk crystal, at the slab's calculated lattice. The scales' crystals have lattices of their own, so even a pure metal's line can differ a little from the one that sets its scale.", "binding_energy_eV": {"Ru 3d5/2": {"r²SCAN": 279.99, "RPBE": 280.0, "PBEsol": 279.99}}, "clean_face's_work_function_eV": {"r²SCAN": 5.21, "RPBE": 5.02, "PBEsol": 5.3}, "work_function_with_the_species_in_r²SCAN_eV": 4.03}, "lines": [{"line": "Ru 3d5/2", "atom": "Ru1", "which_is": "Ru in C14H17Ru, bonded to 10 C", "atoms_like_it_with_itself": 1, "bond_lengths_ang": {"C": "2.16 to 2.22"}, "height_over_the_clean_face's_outermost_heavy_atom_ang": 3.4, "binding_energy_eV": {"r²SCAN": 280.15, "RPBE": 280.12, "PBEsol": 280.03}, "shifts": [{"from": "the substrate's own line", "eV": {"r²SCAN": 0.16, "RPBE": 0.12, "PBEsol": 0.04}, "initial-state_part_in_r²SCAN_eV": -1.31, "final-state_part_in_r²SCAN_eV": 1.47}, {"from": "free Ru(EtCp)2's Ru bonded to 10 C", "eV": {"r²SCAN": -0.12, "RPBE": -0.23, "PBEsol": -0.09}, "initial-state_part_in_r²SCAN_eV": 1.48, "final-state_part_in_r²SCAN_eV": -1.6}], "in_r²SCAN": {"bader_charge_without_and_with_the_hole_e": [0.61, 0.35], "species'_gain_of_bader_electrons_with_the_hole": 0.62, "correction_for_the_hole's_images_already_included_eV": -0.1}}, {"line": "C 1s", "atom": "C2", "which_is": "C in C14H17Ru, bonded to 2 H and C, and to 2 Ru of the surface", "atoms_like_it_with_itself": 1, "bond_lengths_ang": {"H": [1.1, 1.11], "C": [1.54], "surface Ru": [2.18, 2.53]}, "height_over_the_clean_face's_outermost_heavy_atom_ang": 0.9, "binding_energy_eV": {"r²SCAN": 283.49, "RPBE": 283.58, "PBEsol": 283.67}, "shifts": [{"from": "free Ru(EtCp)2's C bonded to 3 H and C", "eV": {"r²SCAN": -1.57, "RPBE": -1.62, "PBEsol": -1.31}, "initial-state_part_in_r²SCAN_eV": 1.88, "final-state_part_in_r²SCAN_eV": -3.45}], "in_r²SCAN": {"bader_charge_without_and_with_the_hole_e": [-0.24, -1.08], "species'_gain_of_bader_electrons_with_the_hole": 0.72, "correction_for_the_hole's_images_already_included_eV": -0.01}}, {"line": "C 1s", "atom": "C3", "which_is": "C in C14H17Ru, bonded to H, 2 C and Ru, and to Ru of the surface", "atoms_like_it_with_itself": 1, "bond_lengths_ang": {"H": [1.12], "C": [1.45, 1.45], "Ru": [2.18], "surface Ru": [2.5]}, "height_over_the_clean_face's_outermost_heavy_atom_ang": 1.3, "binding_energy_eV": {"r²SCAN": 284.42, "RPBE": 284.47, "PBEsol": 284.54}, "shifts": [{"from": "free Ru(EtCp)2's C bonded to H, 2 C and Ru (the mean of 4 such atoms, at 289.77 eV in r²SCAN)", "eV": {"r²SCAN": -0.13, "RPBE": -0.21, "PBEsol": -0.06}, "initial-state_part_in_r²SCAN_eV": 1.81, "final-state_part_in_r²SCAN_eV": -1.94}], "in_r²SCAN": {"bader_charge_without_and_with_the_hole_e": [-0.28, -1.2], "species'_gain_of_bader_electrons_with_the_hole": 0.52, "correction_for_the_hole's_images_already_included_eV": -0.07}}, {"line": "C 1s", "atom": "C4", "which_is": "C in C14H17Ru, bonded to H, 2 C and Ru", "atoms_like_it_with_itself": 7, "bond_lengths_ang": {"H": [1.08], "C": [1.42, 1.45], "Ru": [2.16]}, "height_over_the_clean_face's_outermost_heavy_atom_ang": 1.9, "binding_energy_eV": {"r²SCAN": 284.34, "RPBE": 284.37, "PBEsol": 284.41}, "shifts": [{"from": "free Ru(EtCp)2's C bonded to H, 2 C and Ru (the weighted mean of 8 such atoms, at 289.82 eV in r²SCAN, which lie from 289.76 to 289.88)", "eV": {"r²SCAN": -0.27, "RPBE": -0.37, "PBEsol": -0.24}, "initial-state_part_in_r²SCAN_eV": 1.39, "final-state_part_in_r²SCAN_eV": -1.66}], "in_r²SCAN": {"bader_charge_without_and_with_the_hole_e": [-0.19, -1.23], "species'_gain_of_bader_electrons_with_the_hole": 0.49, "range_of_the_like_atoms'_initial-state_shifts_from_this_one_eV": [-0.1, 0.04], "correction_for_the_hole's_images_already_included_eV": -0.09}}, {"line": "C 1s", "atom": "C5", "which_is": "C in C14H17Ru, bonded to 3 C and Ru", "atoms_like_it_with_itself": 2, "bond_lengths_ang": {"C": [1.43, 1.43, 1.5], "Ru": [2.22]}, "height_over_the_clean_face's_outermost_heavy_atom_ang": 3.7, "doubt": "With a hole in every cell the work function is under 2 eV, so the species probably draws too many electrons. In one such test, putting the holes twice as far apart cut those by 30%, and the line by 0.11 eV.", "binding_energy_eV": {"r²SCAN": 284.77, "RPBE": 284.79, "PBEsol": 284.87}, "shifts": [{"from": "free Ru(EtCp)2's C bonded to 3 C and Ru", "eV": {"r²SCAN": 0.03, "RPBE": -0.07, "PBEsol": 0.05}, "initial-state_part_in_r²SCAN_eV": 1.41, "final-state_part_in_r²SCAN_eV": -1.38}], "in_r²SCAN": {"bader_charge_without_and_with_the_hole_e": [-0.12, -1.19], "species'_gain_of_bader_electrons_with_the_hole": 0.53, "correction_for_the_hole's_images_already_included_eV": -0.16}}, {"line": "C 1s", "atom": "C6", "which_is": "C in C14H17Ru, bonded to 2 H and 2 C", "atoms_like_it_with_itself": 2, "bond_lengths_ang": {"H": [1.1, 1.1], "C": [1.5, 1.52]}, "height_over_the_clean_face's_outermost_heavy_atom_ang": 2.7, "binding_energy_eV": {"r²SCAN": 284.75, "RPBE": 284.79, "PBEsol": 284.72}, "shifts": [{"from": "free Ru(EtCp)2's C bonded to 2 H and 2 C", "eV": {"r²SCAN": -0.48, "RPBE": -0.55, "PBEsol": -0.45}, "initial-state_part_in_r²SCAN_eV": 1.08, "final-state_part_in_r²SCAN_eV": -1.56}], "in_r²SCAN": {"bader_charge_without_and_with_the_hole_e": [0.02, -1.08], "species'_gain_of_bader_electrons_with_the_hole": 0.41, "range_of_the_like_atoms'_initial-state_shifts_from_this_one_eV": [0.0, 0.24], "correction_for_the_hole's_images_already_included_eV": -0.11}}, {"line": "C 1s", "atom": "C7", "which_is": "C in C14H17Ru, bonded to 3 H and C", "atoms_like_it_with_itself": 1, "bond_lengths_ang": {"H": [1.09, 1.09, 1.1], "C": [1.52]}, "height_over_the_clean_face's_outermost_heavy_atom_ang": 2.4, "binding_energy_eV": {"r²SCAN": 284.39, "RPBE": 284.44, "PBEsol": 284.32}, "shifts": [{"from": "free Ru(EtCp)2's C bonded to 3 H and C", "eV": {"r²SCAN": -0.68, "RPBE": -0.76, "PBEsol": -0.67}, "initial-state_part_in_r²SCAN_eV": 0.98, "final-state_part_in_r²SCAN_eV": -1.66}], "in_r²SCAN": {"bader_charge_without_and_with_the_hole_e": [0.07, -1.1], "species'_gain_of_bader_electrons_with_the_hole": 0.37, "correction_for_the_hole's_images_already_included_eV": -0.09}}, {"line": "Ru 3d5/2", "atom": "Ru8", "which_is": "surface Ru bonded to H, O and 9 Ru, and to C of the species", "atoms_like_it_with_itself": 1, "bond_lengths_ang": {"H": [1.95], "O": [2.05], "Ru": "2.54 to 2.85", "species C": [2.53]}, "height_over_the_clean_face's_outermost_heavy_atom_ang": -1.1, "binding_energy_eV": {"r²SCAN": 280.15, "RPBE": 280.14, "PBEsol": 280.14}, "shifts": [{"from": "the substrate's own line", "eV": {"r²SCAN": 0.15, "RPBE": 0.14, "PBEsol": 0.15}, "initial-state_part_in_r²SCAN_eV": 0.25, "final-state_part_in_r²SCAN_eV": -0.1}], "in_r²SCAN": {"bader_charge_without_and_with_the_hole_e": [0.34, 0.01], "correction_for_the_hole's_images_already_included_eV": 0.0}}, {"line": "Ru 3d5/2", "atom": "Ru9", "which_is": "surface Ru bonded to H, O and 9 Ru", "atoms_like_it_with_itself": 1, "bond_lengths_ang": {"H": [1.9], "O": [2.02], "Ru": "2.59 to 2.81"}, "height_over_the_clean_face's_outermost_heavy_atom_ang": -1.1, "binding_energy_eV": {"r²SCAN": 279.98, "RPBE": 279.97, "PBEsol": 279.97}, "shifts": [{"from": "the substrate's own line", "eV": {"r²SCAN": -0.02, "RPBE": -0.02, "PBEsol": -0.02}, "initial-state_part_in_r²SCAN_eV": 0.09, "final-state_part_in_r²SCAN_eV": -0.11}], "in_r²SCAN": {"bader_charge_without_and_with_the_hole_e": [0.29, -0.03], "correction_for_the_hole's_images_already_included_eV": 0.0}}, {"line": "Ru 3d5/2", "atom": "Ru10", "which_is": "surface Ru bonded to H and 9 Ru, and to C of the species", "atoms_like_it_with_itself": 1, "bond_lengths_ang": {"H": [2.06], "Ru": "2.59 to 2.72", "species C": [2.5]}, "height_over_the_clean_face's_outermost_heavy_atom_ang": -1.2, "binding_energy_eV": {"r²SCAN": 279.58, "RPBE": 279.61, "PBEsol": 279.64}, "shifts": [{"from": "the substrate's own line", "eV": {"r²SCAN": -0.42, "RPBE": -0.39, "PBEsol": -0.36}, "initial-state_part_in_r²SCAN_eV": -0.38, "final-state_part_in_r²SCAN_eV": -0.04}], "in_r²SCAN": {"bader_charge_without_and_with_the_hole_e": [0.04, -0.24], "correction_for_the_hole's_images_already_included_eV": 0.0}}, {"line": "Ru 3d5/2", "atom": "Ru11", "which_is": "surface Ru bonded to O and 9 Ru, and to C of the species", "atoms_like_it_with_itself": 1, "bond_lengths_ang": {"O": [2.04], "Ru": "2.54 to 2.88", "species C": [2.18]}, "height_over_the_clean_face's_outermost_heavy_atom_ang": -1.0, "binding_energy_eV": {"r²SCAN": 280.2, "RPBE": 280.18, "PBEsol": 280.18}, "shifts": [{"from": "the substrate's own line", "eV": {"r²SCAN": 0.2, "RPBE": 0.19, "PBEsol": 0.18}, "initial-state_part_in_r²SCAN_eV": 0.2, "final-state_part_in_r²SCAN_eV": 0.0}], "in_r²SCAN": {"bader_charge_without_and_with_the_hole_e": [0.33, -0.01], "correction_for_the_hole's_images_already_included_eV": 0.0}}], "agreement_of_the_functionals": {"shifts_whose_sign_they_agree_on": 7, "shifts_whose_sign_they_disagree_on": 0, "other_shifts_within_0.1_eV_of_zero_in_one_or_more": 5, "their_mean_span": "0.10 eV, or 29% of the shifts' mean size"}, "clean_face's_top_atoms'_binding_energies_in_r²SCAN_eV": ["Ru bonded to O and 9 Ru, 1.1 Å deep: 280.10", "Ru bonded to 9 Ru, 1.2 Å deep: 279.49", "Ru bonded to 12 Ru, 3.2 Å deep: 280.20"], "structure": {"about": "In Å, with z along the outward normal. The atoms with lines are numbered, and the rest of the species and the slab's nearest atoms follow.", "cell_ang": [[10.788, 0.0, 0.0], [-5.394, 9.343, 0.0], [0.0, 0.0, 24.0]], "atoms": ["Ru1 0.00 0.00 0.00", "C2 1.18 -3.72 -2.50", "C3 0.54 -0.32 -2.09", "C4 1.34 0.75 -1.52", "C5 -2.09 0.68 0.30", "C6 -3.12 1.02 -0.73", "C7 -4.09 -0.12 -1.05", "Ru8 0.26 -5.00 -4.48", "Ru9 -1.08 -2.74 -4.54", "Ru10 0.26 -0.39 -4.57", "Ru11 1.52 -2.79 -4.44", "C 1.82 -1.18 -0.36", "C 0.82 -1.51 -1.33", "C 0.30 -2.89 -1.55", "C 2.13 0.21 -0.48", "H 2.26 -1.87 0.34", "H 0.26 -3.40 -0.58", "H -0.72 -2.84 -1.92", "H 0.81 -4.76 -2.42", "H 2.21 -3.78 -2.12", "H -0.41 -0.15 -2.65", "H 1.31 1.79 -1.83", "H 2.85 0.75 0.11", "C -1.18 1.61 0.89", "C -1.89 -0.58 0.95", "C -0.87 -0.42 1.94", "C -0.43 0.94 1.90", "H -1.08 2.65 0.61", "H -3.69 1.89 -0.38", "H -2.63 1.35 -1.66", "H -4.66 -0.42 -0.16", "H -3.57 -0.99 -1.44", "H -4.82 0.21 -1.81", "H -2.43 -1.49 0.74", "H -0.50 -1.19 2.61", "H 0.33 1.38 2.53", "H -1.31 -4.33 -3.54", "O -2.49 -1.88 -3.39", "O 3.02 -1.88 -3.40", "O 0.25 -6.73 -3.39", "O 0.22 2.76 -3.42", "Ru -1.08 -4.27 -6.63", "Ru 0.26 -1.95 -6.63", "Ru 1.61 0.41 -6.64", "Ru -1.12 0.41 -6.63", "Ru 1.57 -4.24 -6.62", "Ru -2.44 -1.94 -6.68", "Ru 2.95 -5.06 -4.64", "Ru 2.95 -0.29 -4.55", "Ru 0.24 -6.61 -6.67", "Ru -2.46 -0.28 -4.56", "Ru -1.19 1.92 -4.55", "Ru 1.68 1.93 -4.56", "Ru -2.49 -5.07 -4.62", "Ru 2.94 -1.93 -6.69", "Ru -3.89 -2.76 -4.54", "Ru 1.68 -7.44 -4.55", "Ru 4.37 -2.76 -4.55", "Ru -1.20 -7.45 -4.54", "Ru -5.14 -0.38 -4.64"]}, "run_times": ["the ground state of a slab in VASP, in PBEsol and then RPBE and then r²SCAN (101 atoms): 1,903 s on 16 vCPUs (Intel Xeon).", "a core hole of a slab in VASP, in PBEsol and then RPBE and then r²SCAN, 11 runs (101 atoms): 1,714 to 3,308 s each on 16 vCPUs (AMD EPYC, Intel Xeon)."]}